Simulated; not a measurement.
{"formula": "KCuPuBr6", "space_group": "C2/c", "property": "orbital make-up of the electronic states", "method": {"name": "r²SCAN+U+rVV10 (U = 3 eV on Cu), with Löwdin's projections of the states", "program": "our DFT code", "known_error": "In our tests on eleven compounds of Cr to Ni, VASP's U, which acts on other orbitals than our DFT code's, gave the d states 1 to 9 points more of the valence edge, in one made the lowest empty state another band's, and moved the d states' centre up by up to 0.4 eV and the anion's p down by up to 0.6 in the five where those were compared, while another choice of orbitals often changes a share by 10 to 60% of itself."}, "notes": ["Our DFT code projects the states on free atoms' orbitals, made orthogonal by Löwdin's method, and our own script averages over energy, so counts and shares are approximate.", "A shell's centre is the mean energy of the middle 80% of its filled states, over all its element's atoms, and its marks are the means around their 10% and 90% points. Its count includes its share of the bonds, so a formally empty shell has one too.", "Energies are from the Fermi level, and states are counted down to −12 eV, or −17 for K 3p, Pu 6d and Br 4p. A shell may have gaps between its marks, so its centre is a mean and needn't be a level. Weight in a distant band can pull a mark far out, and the centre too.", "The U lowers the filled states of the shell that it acts on and raises the empty ones, so these figures depend on its size.", "In reality the 5f states of Pu are much changed by spin–orbit coupling and by correlation, which are left out, so their figures are only a rough guide.", "Densities of states are of both spins, and are converged to about 5%, except beside narrow peaks and in dips. Those at the Fermi level are averaged over about 0.1 eV, so beside a steep edge they take in its tail.", "The empty d shell of K isn't projected on, though those of Ca, Sr and Ba are. So the other atoms' figures take in part of that weight, and can read up to about a fifth higher than they would beside one of those three.", "The rest of the states lies in shells that aren't named, such as most elements' outer s, or in no orbital, as between the atoms. Most metals' empty p shells aren't projected on, so their neighbours' counts and shares take in part of that weight.", "The d shell of Pu is wide enough to take in part of the neighbours' states, so its weight in the filled states and at the Fermi level can be too high.", "These states are calculated without spin–orbit coupling, which would split Br 4p.", "The remaining notes are on the crystal's structure and ground state.", "A partly filled 5f shell has several states in r²SCAN, and a calculation can end in one that is up to 0.1 eV per atom above the lowest, with another gap and another ranking of the magnetic orders. An order of the 5f electrons can distort a crystal far more here than it really does: in our tests it strained a cubic one by 3.5%.", "The ground state's two gaps alone don't show whether spin–orbit coupling has inverted the bands.", "r²SCAN+U+rVV10 can choose the wrong magnetic order, or give one to a crystal that really has none."], "caution": "The crystal's structure or ground state is in some doubt; see the notes after the results.", "values": {"filled_shells": {"K 3p": {"electrons_per_atom": 6.0, "centre_eV": -13.04, "lower_mark_eV": -13.1, "upper_mark_eV": -13.0}, "Cu 3d": {"electrons_per_atom": 9.8, "centre_eV": -2.25, "lower_mark_eV": -3.5, "upper_mark_eV": -0.8}, "Pu 6d": {"electrons_per_atom": 2.1, "centre_eV": null, "lower_mark_eV": null, "upper_mark_eV": -2.1}, "Pu 5f": {"electrons_per_atom": 5.0, "centre_eV": -1.79, "lower_mark_eV": -2.8, "upper_mark_eV": -0.9}, "Br 4p": {"electrons_per_atom": 5.4, "centre_eV": -2.59, "lower_mark_eV": -3.9, "upper_mark_eV": -1.3}}, "states_at_the_fermi_level_per_eV_per_atom": 0.57, "mean_states_per_eV_per_atom_in_ranges_from_the_fermi_level": {"−1.5 to 0 eV": 0.61, "−0.3 to 0 eV": 0.36, "0 to 0.3 eV": 0.38, "0 to 1.5 eV": 0.22}, "shares_at_the_fermi_level_percent": {"Pu 5f": 48, "Br 4p": 25, "Cu 3d": 24, "the rest": 2}, "states_at_the_fermi_level_per_eV_per_atom_of_its_element": {"Cu 3d": 1.23, "Pu 6d": 0.024, "Pu 5f": 2.48, "Br 4p": 0.22}}, "structure": {"cell": {"a": 6.782, "b": 12.486, "c": 13.975, "beta": 92.64}, "sites": [["K", "4a", 0, 0, 0], ["Cu", "4e", 0, 0.3307, 0.25], ["Pu", "4e", 0, 0.6655, 0.25], ["Br", "8f", 0.1377, 0.4974, 0.1409], ["Br", "8f", 0.1704, 0.1951, 0.1267], ["Br", "8f", 0.1906, 0.1783, 0.6433]], "relaxed_in": "r²SCAN+U+rVV10 (U = 3 eV on Cu)", "starting_structure": "a calculated one from the Alexandria database"}, "ground_state": {"method": "r²SCAN+U+rVV10", "program": "our DFT code", "energy_above_hull_meV_per_atom": 63, "magnetic_order": "ferromagnetic", "kind_of_order_is_decided_in_this_method": false}, "notes_on_the_results": {"notes": ["Part of Pu 6d lies far down, among the s bands, which pull its lower mark down to −14.9 eV, and can pull its centre too, which comes out at −5.39 eV, so neither is given as a value.", "Within 1.5 eV of the Fermi level the density of states, per eV and atom and averaged over about 0.1 eV, is highest (1.23) at the lower end of that range. Unaveraged, it is under 0.002, as in a gap or a very light band, from about +0.58 to +1.67 eV.", "The remaining notes are on the crystal's structure and ground state.", "The crystal's relaxation began in space group P-31c with 18 atoms in the primitive cell, and didn't keep that symmetry.", "The ground state's moments on plutonium are the spins alone, without the orbital moments that spin–orbit coupling brings. The real moments on plutonium, and their order, may be quite different, or they may vanish.", "The magnetic order is undecided, since the lowest states are too close to rank with confidence.", "The ground state's Fermi level lies about 0.2 eV above a gap of about 0.3 eV, with 2 electrons between them for every 18 atoms. r²SCAN puts the filled 5f levels of plutonium too high and the empty ones too low, which can close a gap, and then makes its magnetic order unreliable.", "The crystal comes out as a metal with its U, which suits insulators: a U favours moments, and an order of charges or orbitals that would open a gap can be missed."]}, "run_times": {"this_property": ["Our DFT code, r²SCAN+U+rVV10 single point with density of states (36 atoms, 54 k-points, 300-point k-mesh for the density of states, spin-polarised): 11 min on 16 vCPUs (AMD EPYC).", "Our DFT code, r²SCAN+U+rVV10 single point with density of states (36 atoms, 160 k-points, 300-point k-mesh for the density of states, spin-polarised): 14 min on 32 vCPUs (AMD EPYC).", "Together these used 10 vCPU-hours."]}}